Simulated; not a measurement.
{"formula": "Ba3As14", "space_group": "P2_1/c", "property": "point defect", "of": {"defect": "S on As's site", "site": ["As", "4e", 0.3899, 0.5595, 0.8238]}, "method": {"name": "HSE06 supercell at one k-point, with the atoms held where r²SCAN+rVV10 left them after a search in PBEsol, and corrected for its size", "program": "VASP 6.6.1, with our DFT code for the band gap and the permittivities, and pydefect 0.10.1 for the correction"}, "notes": ["Only the nearest neighbours are listed, so longer bonds may be left out.", "The remaining notes are on the crystal's structure and ground state.", "The gap in r²SCAN+rVV10 is typically 20 to 30% too narrow, by our tests."], "structure": {"cell": {"a": 6.866, "b": 13.671, "c": 12.18, "beta": 124.09}, "sites": [["Ba", "2a", 0, 0, 0], ["Ba", "4e", 0.1816, 0.1565, 0.3742], ["As", "4e", 0.0409, 0.1437, 0.639], ["As", "4e", 0.2587, 0.2213, 0.1322], ["As", "4e", 0.2932, 0.5031, 0.1855], ["As", "4e", 0.3155, 0.079, 0.8724], ["As", "4e", 0.3438, 0.7183, 0.7202], ["As", "4e", 0.3539, 0.686, 0.5265], ["As", "4e", 0.3899, 0.5595, 0.8238]], "relaxed_in": "r²SCAN+rVV10", "starting_structure": "a measured one from the Crystallography Open Database"}, "values": {"host_band_gap_eV": 1.76, "stable_charges": [1, 0, -1], "transition_levels": [{"charges": "+1/0", "above_valence_band_eV": 1.1, "below_conduction_band_eV": 0.65}, {"charges": "0/-1", "above_valence_band_eV": 1.39, "below_conduction_band_eV": 0.37}]}, "ground_state": {"method": "r²SCAN+rVV10", "program": "our DFT code", "energy_above_hull_meV_per_atom": 0, "magnetic_order": "none"}, "notes_on_the_results": {"notes": ["Charges from +1 to −1 were calculated, in a supercell of 68 atoms whose images lie 12.2 Å apart. There, at one mean-value k-point, away from Γ, VASP relaxed 13 defect structures with PBEsol, and then, with r²SCAN+rVV10, the best at each charge that the defect held. A relaxation stops, often at its first step in the second functional, once it is predicted to gain under 4 meV more in the first or 8 meV in the second, and that gain is counted. One that runs out of steps may have up to 50 meV left. The size correction (after Kumagai and Oba) uses a static permittivity of 13.7 to 18.0 by axis. Of three sites it is on the one that is lowest at a charge of +1, by 0.60 and 0.73 eV in PBEsol. Its other charges were started only there, and on another site its levels may differ. Of the seven sites that As has, only three were calculated.", "VASP then ran HSE06 on three of the defect's structures and on the perfect cell, with the atoms held. Those are the states that were stable in r²SCAN or might become so, and the hybrid hasn't tested any other charge. The valence-band top is the perfect cell's highest level, moved by r²SCAN's step from its k-point to the true top, and the gap of 1.8 eV is HSE06's by our DFT code.", "As the Fermi level rises through the gap, the defect's charge goes from +1 to 0, then −1. (+1/0) lies 1.10 eV above the valence-band top and 0.65 eV below the conduction-band bottom. (0/−1) lies 1.39 eV above the valence-band top and 0.37 eV below the conduction-band bottom.", "Counting from the valence-band top, the study from r²SCAN+rVV10's energies, in the same gap, has (+1/0) at 0.93 eV; (0/−1) at 1.34 eV.", "At a charge of +1, it has 2 As at 2.25 to 2.38 Å, where As had 2 As at 2.40 to 2.44 Å. At a charge of 0, with one unpaired electron and 51% of the atoms' spin on one As, it has 1 As at 2.21 Å, where As had 2 As at 2.40 to 2.44 Å (of which 1 As is now 3.30 Å away), and one As atom has moved 0.7 Å away from the defect's site. At a charge of −1, it has 1 As at 2.31 Å, where As had 2 As at 2.40 to 2.44 Å (of which 1 As is now 3.36 Å away), and lies 0.4 Å off the site, and one As atom has moved 0.8 Å away from the defect's site."], "on_the_method": {"known_error": "Twenty donors' levels were 0.13 eV from measured ones on average, but the eight deeper than 0.1 eV were 0.3 off and the worst 1.2."}}, "run_times": {"this_property": ["Our DFT code, r²SCAN single point (34 atoms, 12 k-points): 34 s on 4 vCPUs (AMD EPYC).", "Our DFT code, r²SCAN single point (34 atoms, 54 k-points): 30 s on 16 vCPUs (AMD EPYC).", "Our DFT code, r²SCAN single point with band energies, 3 runs (34 atoms, 12 k-points): from 56 s (bands at 49 k-points) to 66 s (bands at 55 k-points) on 16 vCPUs (AMD EPYC), summing to 3.1 min.", "Our DFT code, HSE06 single point with band energies (34 atoms, 6 k-points, bands at 6 k-points): 6.6 min on 32 vCPUs (AMD EPYC).", "Our DFT code, r²SCAN single point with band energies (34 atoms, 24 k-points, bands at 4 k-points): 23 s on 16 vCPUs (AMD EPYC).", "Our DFT code, r²SCAN DFPT Γ-point phonons, permittivity and Born charges with their ground state (34 atoms, 36 k-points, 60-point k-mesh for the density and further k-points of its own for the field's response): 13 min on 16 vCPUs (AMD EPYC).", "pydefect, finite-size charge corrections, 14 runs: 2 s each on 4 vCPUs (AMD EPYC), summing to 28 s.", "Its runs, timed or not, include those on the perfect crystal, and the semilocal search for the defect's structures."]}}